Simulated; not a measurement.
{"formula": "MoS2", "space_group": "P6_3/mmc", "property": "point defect", "of": {"defect": "S on Mo's site"}, "method": {"name": "DD-RSH-CAM supercell at one k-point, with the atoms relaxed from where r²SCAN+rVV10 left them after a search in PBEsol, and corrected for its size, with r²SCAN+rVV10's changes of energy in a larger supercell of 114 atoms", "program": "VASP 6.6.1, with our DFT code for the band gap and the permittivities, and pydefect 0.10.1 for the correction", "known_error": "This sort of defect wasn't checked systematically, but donors' levels deeper than 0.1 eV were 0.4 eV from measured ones on average, and anion vacancies' 0.2 eV; those tests had no larger supercell and no relaxation in the hybrid."}, "notes": ["Charges from +2 to −2 were calculated, in a supercell of 54 atoms whose images lie 9.5 Å apart. There, at one mean-value k-point, away from Γ, VASP relaxed 20 defect structures with PBEsol, and then, with r²SCAN+rVV10, the best at each charge that the defect held. A relaxation stops, often at its first step in the second functional, once it is predicted to gain under 4 meV more in the first or 8 meV in the second, and that gain is counted. One that runs out of steps may have up to 50 meV left. The size correction (after Kumagai and Oba) uses a static permittivity of 5.8 to 14.8 by axis.", "Only the nearest neighbours are listed, so longer bonds may be left out."], "caution": "Some of these results are doubtful; see the notes after them.", "values": {"host_band_gap_eV": 1.47, "stable_charges": [0, -1], "transition_levels": [{"charges": "0/-1", "above_valence_band_eV": 0.78, "below_conduction_band_eV": 0.69}], "capture_of_a_carrier": {"charge_before": -1, "captures": "hole", "zero_phonon_line_eV": 0.78, "relaxation_energy_eV": 0.04, "mean_phonon_energy_meV": null, "huang_rhys_factor": null, "classical_barrier_to_nonradiative_capture_eV": null, "emission_peak_if_radiative_eV": 0.74, "emission_width_at_300_K_eV": 0.11}}, "structure": {"cell": {"a": 3.173, "c": 12.435}, "sites": [["Mo", "2c", "1/3", "2/3", 0.25], ["S", "4f", "1/3", "2/3", 0.6249]], "relaxed_in": "r²SCAN+rVV10", "starting_structure": "a measured one from the Crystallography Open Database"}, "ground_state": {"method": "r²SCAN+rVV10", "program": "our DFT code", "energy_above_hull_meV_per_atom": 0, "magnetic_order": "none"}, "notes_on_the_results": {"notes": ["VASP then relaxed the perfect cell and five of the defect's structures in DD-RSH-CAM, on the same lattice but without dispersion forces. The perfect cell's atoms moved by up to 0.02 Å, which gained 0.23 eV, and the defect's structures were given the same moves beforehand. The valence-band top is the perfect cell's highest level, moved by r²SCAN's step from its k-point to the true top. The gap of 1.47 eV is DD-RSH-CAM's by our DFT code on r²SCAN's structure, less the 0.01 eV by which relaxing narrowed it at the cell's k-point. DD-RSH-CAM's share of exact exchange falls from 100% at short range to 8% at long range, which is the inverse of the crystal's electronic permittivity, and is half way between at 0.3 Å. Where a band edge is made of d levels whose shell isn't full, DD-RSH-CAM's gap can be far too wide: by 1 to 3 eV in the monoxides from MnO to NiO (Liu et al., 2020, J. Phys.: Condens. Matter 32, 015502). In our tests it is 0.7 eV too wide in TiO₂, whose shell is empty, and in LiCoO₂, whose cobalt has no moment, it is 6.5 eV where HSE06 gives 4.2.", "With r²SCAN+rVV10, VASP also relaxed the states that are stable or nearly so in a larger supercell, of 114 atoms whose images lie 13.8 Å apart, and corrected them likewise. That changed their energies by +0.07 eV at +1, +0.02 eV at 0, 0.00 eV at −1 and −0.02 eV at −2. DD-RSH-CAM wasn't run in that cell, and its energies at those charges are given the same changes.", "As the Fermi level rises through the gap, the defect's charge goes from 0 to −1. (0/−1) lies 0.78 eV above the valence-band top and 0.69 eV below the conduction-band bottom. No positive state was found to be stable in the gap (though the crossing (+1/0) lies only 0.20 eV inside the valence band).", "Counting from the valence-band top, the study from r²SCAN+rVV10's energies, in HSE06's gap of 1.5 eV, has (0/−1) at 0.80 eV; (−1/−2) at 1.40 eV. That puts (0/−1) 0.68 eV and (−1/−2) 0.07 eV below HSE06's conduction-band bottom.", "At a charge of 0, it has 4 S at 2.26 Å and 2 Mo at 2.59 Å, where Mo had 6 S at 2.39 Å, and lies 0.7 Å off the site. At a charge of −1, with one unpaired electron and 68% of the atoms' spin on two Mo, it has 4 S at 2.27 Å and 2 Mo at 2.59 Å, where Mo had 6 S at 2.39 Å, and lies 0.7 Å off the site.", "The defect's own relaxation in DD-RSH-CAM gained 0.01 eV at +2, 0.06 eV at +1, 0.01 eV at 0, 0.01 eV at −1 and 0.01 eV at −2.", "At a charge of −1 the defect can capture a hole from the valence-band top, which frees 0.78 eV. The atoms then move, by 0.4 amu^½ Å in mass-weighted distance, and give 0.04 eV to phonons, so the emission peaks at 0.74 eV. They relax too little within the cell for the phonons' energy to be told from noise, but by a classical estimate the band is 0.11 eV wide at half its height at 300 K. As it came, that energy is 44 meV, for a Huang–Rhys factor of 1.0, which is only for information. The two states' parabolas cross 3.2 eV up, which is the classical barrier to capture without light. Any error in DD-RSH-CAM's gap passes into these energies. With so little relaxation the barrier can't be told from noise either. This hybrid's light wasn't checked against measurement.", "The remaining notes are on the crystal's structure and ground state.", "At its size, the gap in r²SCAN+rVV10 is typically 20 to 40% too narrow, by our tests, and can be under half the real one."]}, "run_times": {"this_property": ["Our DFT code, r²SCAN DFPT permittivity and Born charges with their ground state (6 atoms, 243 k-points, 243-point k-mesh for the density and further k-points of its own for the field's response): 32 s on 4 vCPUs (Intel Xeon).", "Our DFT code, RPA@r²SCAN dielectric matrix at one q-point with its ground state (6 atoms, 9 k-points, 973 empty bands, 150 eV screening cutoff): 5 s on 16 vCPUs (AMD EPYC).", "Our DFT code, DD-RSH-CAM single point (6 atoms, 243 k-points): 16 s on 16 vCPUs (AMD EPYC).", "Our DFT code, DD-RSH-CAM's screened stand-in single point with band energies (6 atoms, 243 k-points, bands at 4 k-points): 43 s on 16 vCPUs (AMD EPYC).", "Our DFT code, r²SCAN single point, 2 runs (6 atoms): 4 s (98 k-points) and 9 s (432 k-points) on 4 vCPUs (Intel Xeon).", "Our DFT code, r²SCAN single point with band energies, 4 runs (6 atoms): from 7 s (98 k-points, bands at 8 k-points) to 11 s (98 k-points, bands at 79 k-points) on 4 vCPUs (Intel Xeon), summing to 34 s.", "Our DFT code, HSE06 single point with band energies (6 atoms, 243 k-points, bands at 4 k-points): 47 s on 16 vCPUs (Intel Xeon).", "Our DFT code, r²SCAN DFPT Γ-point phonons, permittivity and Born charges with their ground state (6 atoms, 243 k-points, 243-point k-mesh for the density and further k-points of its own for the field's response): 12 s on 16 vCPUs (Intel Xeon).", "pydefect, finite-size charge corrections, 25 runs: 2 to 3 s each on 4 vCPUs, summing to 60 s.", "Its runs, timed or not, include those on the perfect crystal, and the semilocal search for the defect's structures."]}}